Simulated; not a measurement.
{"formula": "Li5AtCl4", "space_group": "P3m1", "property": "refractive index and optical absorption", "method": {"name": "r²SCAN with spin–orbit coupling, by independent particles, with the shift that would give HSE06's gap without the coupling, and without excitons, local fields or phonons", "program": "dft", "known_error": "In our tests it missed 15 measured gaps of compounds of Tl, Pb or Bi by 0.4 eV on average, mostly too low, and eight refractive indices were 4% too high."}, "notes": ["Each transition is smeared by 0.1 eV, which limits how well an onset is placed.", "The onsets rest on HSE06's gap, which is too narrow in such halides, and leave out excitons, which lower a real edge and so take back part of that error. In our tests on five, that gap lay from 1.5 eV under the measured edge of absorption to 0.3 above it.", "The remaining notes are on the crystal's structure and ground state.", "Nearly all the compounds of At from which the hull is built are copies of like elements' compounds, so a missing competing phase is likelier than usual.", "Spin–orbit coupling, left out unless a result names it, is strong in At. In our r²SCAN tests it raised four astatides' formation energies by 0.2 eV per At atom, lowered KAtF₄'s by as much, and narrowed the astatides' gaps by up to 0.9 eV.", "The gap in r²SCAN is typically 20 to 30% too narrow, by our tests.", "With spin–orbit coupling a gap in r²SCAN is usually too narrow, so it needn't be nearer the real one than the gap without."], "caution": "Some of these results are doubtful; see the notes after them.", "values": {"refractive_index_at_long_wavelengths": 1.71, "electronic_permittivity": 2.91, "refractive_index_at_589_nm": 1.74, "refractive_index_at_589_nm_by_polarisation": {"across c": 1.74, "along c": 1.75}, "birefringence_at_long_wavelengths": 0.006, "birefringence_at_589_nm": 0.003, "abbe_number": null, "onset_of_direct_absorption_at_1_per_μm_eV": 4.02, "onset_above_band_gap_eV": 1.75, "onset_of_direct_absorption_at_10_per_μm_eV": 5.21, "direct_absorption_at_589_nm_per_μm": 0, "efficiency_of_an_ideal_solar_cell_0.5_μm_thick_by_direct_absorption_percent": 3.3}, "structure": {"cell": {"a": 4.096, "c": 32.189}, "sites": [["Li", "1a", 0, 0, 0], ["Li", "1a", 0, 0, 0.1836], ["Li", "1a", 0, 0, 0.3677], ["Li", "1a", 0, 0, 0.5518], ["Li", "1a", 0, 0, 0.7762], ["Li", "1b", "1/3", "2/3", 0.0915], ["Li", "1b", "1/3", "2/3", 0.2756], ["Li", "1b", "1/3", "2/3", 0.4598], ["Li", "1b", "1/3", "2/3", 0.6433], ["Li", "1b", "1/3", "2/3", 0.8671], ["At", "1a", 0, 0, 0.6852], ["At", "1a", 0, 0, 0.9089], ["Cl", "1a", 0, 0, 0.1099], ["Cl", "1a", 0, 0, 0.2941], ["Cl", "1a", 0, 0, 0.4782], ["Cl", "1b", "1/3", "2/3", 0.0179], ["Cl", "1b", "1/3", "2/3", 0.202], ["Cl", "1b", "1/3", "2/3", 0.3861], ["Cl", "1b", "1/3", "2/3", 0.5703], ["Cl", "1b", "1/3", "2/3", 0.7942]], "relaxed_in": "r²SCAN", "starting_structure": "a guess, made by putting other elements into another crystal's structure, with its cell estimated from like compounds, by learned potentials and a fit to DFT's volumes"}, "ground_state": {"method": "r²SCAN", "program": "dft", "energy_above_hull_meV_per_atom": 39, "magnetic_order": "none"}, "notes_on_the_results": {"notes": ["Every transition is moved up by 0.39 eV, which without the coupling would make the least direct gap 3.21 eV, as in HSE06. The coupling narrows r²SCAN's least direct gap by 0.94 eV, to 1.88 eV, which the shift makes 2.27 eV. It narrows r²SCAN's band gap by 0.94 eV, and the same change turns the 3.21 eV in HSE06 into 2.27 eV.", "Direct absorption that is under 1 per μm, but can still matter in a thick piece, begins at the least direct gap of 2.27 eV.", "Some polarisation reaches 1 per μm at 3.67 eV, but from 3.75 to 4.01 eV none does, and only at 4.03 eV do they all. By axis, it is first reached at 3.67 eV across c and 4.03 eV along c. In between, the strongest absorption falls back to 0.84 per μm, at 3.84 eV.", "Up to 9 eV, the mean ε₂, smoothed by 0.1 eV, has a peak of 2.6 at 7.0 eV.", "The mean index rises by 0.0337 from 656 to 486 nm, for an Abbe number of 22.1, which doesn't count, since the crystal absorbs at or near those wavelengths.", "Sunlight (AM1.5G) offers 9.4 mA/cm² above the band gap of 2.27 eV, of which a film 500 nm thick on a mirror, with no reflection at its front, absorbs 1.9. With only the radiative loss of a perfect absorber with that gap, a film's efficiency would be 3.3%.", "Without the coupling, by the same functional and shift, absorption would reach 1 per μm at 4.52 eV, which is 1.31 eV above its band gap of 3.21 eV; the spread between polarisations would be 1.67 eV; the index at 589 nm would be 1.73; the Abbe number would be 31.5; a film's efficiency would be 0.5%.", "A weaker band lies below the main absorption, and the onset at 1 per μm may be either's."]}, "run_times": {"this_property": ["r²SCAN single point (20 atoms, 36 k-points): 18 s on 4 vCPUs (Intel Xeon).", "HSE06 single point with band energies (20 atoms, 36 k-points, bands at 1 k-point): 89 s on 16 vCPUs (Intel Xeon).", "r²SCAN+SOC single point with band energies (20 atoms, 36 k-points, with a search for the band edges over many further k-points): 4.5 min on 16 vCPUs (Intel Xeon).", "r²SCAN+SOC single point with independent-particle optics (20 atoms, 64 k-points, 1,728-point k-mesh for the optics, 174 empty bands): 60 min on 32 vCPUs (Intel Xeon).", "r²SCAN single point with independent-particle optics (20 atoms, 64 k-points, 1,728-point k-mesh for the optics, 87 empty bands): 8.6 min on 16 vCPUs (Intel Xeon).", "r²SCAN single point with independent-particle optics (20 atoms, 49 k-points, 87 empty bands, k·p interpolation between the k-points): 16 min on 4 vCPUs (Intel Xeon).", "Together these used 37 vCPU-hours."]}}